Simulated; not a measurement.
{"title": "Selective deposition: Hf(OtBu)₄ [tetrakis(tert-butoxo)hafnium] on a layer of the inhibitor aniline on bare Cu(111)", "layer": {"each_molecule_binds_by": "aniline → C₆H₆N* + ½ H₂", "molecules_in_the_full_cell": 8, "molecules_per_nm2": 5.4, "note": "The layer is taken as given here, whether or not it would form and last at a process's temperature."}, "notation": "A star marks what is bound to the surface, and an inhibitor's group is written as its formula in square brackets.", "series": [{"series": "Selective deposition: Hf(OtBu)₄ [tetrakis(tert-butoxo)hafnium] on a layer of aniline on each surface", "what_changes": "the surface"}, {"series": "Selective deposition: each precursor on a layer of aniline on bare Cu(111)", "what_changes": "the precursor"}, {"series": "Selective deposition: Hf(OtBu)₄ [tetrakis(tert-butoxo)hafnium] on a layer of each inhibitor on bare Cu(111)", "what_changes": "the inhibitor"}], "method": {"slab": "The slab was cut from the bulk crystal, with 4 atomic layers. The lowest 2 are held at the bulk's places. Its pattern was then repeated in a wider cell. Learned potentials proposed the layer's packing. For this record DFT relaxed all but the 54 held atoms of the slab's 212 (Cu₁₀₈C₄₈H₄₈N₈), in a periodic cell of 13.08 by 13.08 Å at 120° (1.48 nm²) that is 35 Å high. Those atoms and that height are the full layer's.", "dft": "Plane-wave PAW DFT, with a cutoff of 540 eV (around which the plane waves fade out), a 2×2 mesh of k-points shifted from Γ by 0.5 and 0.5 of a step, Gaussian smearing of 0.2 eV and a dipole correction. Each gas is one molecule in a box, at the same cutoff. Structures were converged on r²SCAN+rVV10's own forces, to 0.05 eV/Å, or at worst 0.1, unless a doubt says otherwise, by our optimiser, in which a learned potential only chooses the next point. Each energy is then a single point with a search for lower electronic states, magnetic ones included. The values in optB88-vdW and rev-vdW-DF2 are such single points on r²SCAN+rVV10's structures, and not those methods' own minima or saddles.", "search": "The structures were proposed by the potential PET-MAD (PET-MAD-S 1.6, learned from r²SCAN without spin), with D3(BJ) added. For binding, the whole precursor was dropped on the layer from up to 40 starts, and the lowest were briefly annealed with the layer. A reaction's own start counts as bound too, unless the potential's way in to it has a hump that would hinder it. A lower start behind such a hump is noted, or listed as a reaction if it binds by over 1.8 eV. Each search's energies count from the lowest, in DFT, of a few forms of the layer alone, among them any lower one that it had itself made. These reactions were searched, unless a note says otherwise: the sort that is fastest on the clean face and up to two others, at the roomiest places that the layer leaves, and the likeliest of a few sorts of attack on the inhibitor. For each, the precursor was lowered into the layer from up to 40 starts, held with its bonds half made, and annealed. The lowest structures were climbed to saddles, or scanned along those bonds. Where the top was low, the precursor was also drawn back out by stages, to look for a higher point on its way in. DFT then converged the best path's top and its products, but didn't follow the path between them. A saddle has a negative curvature in DFT along the reacting bonds, and may have soft unstable motions besides. Where none was reached, the top is a structure that springs held, without the springs' energy, which can lie above or below the true saddle. Where the way in has a top too, the values are for the one whose free energy at 500 K is estimated to be higher, and each rate takes whichever is higher by its own method and temperature. One search or more was repeated with springs that keep the face's reacting atoms or the attacked inhibitor in place, as its first path had strayed. That can also bar a real path, such as one that pulls an atom out of the face. A second learned potential also annealed some of the best structures, and its structure is used where DFT found that clearly lower. A lower pose or path, or another reaction altogether, may exist.", "states": "All of these are r²SCAN+rVV10's, unless a key names another method. An atom's number is its place in the cell, and a bonded neighbour is any atom within about 1.3 times the sum of the covalent radii, which at a saddle can be a mere contact. Energies count from the surface before the step, with any arriving gas far away. The dipole is the whole cell's, and is positive where its positive end is on top. The room above a site is the mean distance to the inhibitors' nearest heavy atom from points 1.5, 3 and 4.5 Å above it, each counted up to 6 Å. Positions are those of the precursor and the atoms that hold it, with the vacuum along +z.", "rates": "Rates are by transition-state theory, from each named method's energies on r²SCAN+rVV10's structures, with a value for each temperature. The spread is the range of the methods' logarithms. rev-vdW-DF2 and optB88-vdW are close kin, so their agreement shows little. Gases are ideal, with their translation, rigid rotation, symmetry number and spin. Estimated vibrations come from a rule of ours, which turns a gas's rigid motions into soft vibrations and is fitted to calculated ones, so their prefactors are only typical ones. On 919 calculated states, most of them outside that fit, it misses the free energy's thermal part by 12% on average (about 13-fold in a rate at 280 °C), and by far more with bulky ligands, so it's shifted to match a like calculated state where there is one. For a bulky precursor that is bonded or reacting on an insulator's layer, that shift instead comes from fits of ours to how tightly its structure is held, made on about 4,000 calculated states. With each face left out in turn, they miss those states' thermal part by 5% on average (about threefold in a rate at 250 °C). They're less sure in the most crowded states, and at a top that is no saddle. On a conductor's layer the same fits are used, and are less sure, since they were made on insulators. They're corrected there by half of their mean miss on the clean face, for that precursor or else for others. Every site is taken to cover 0.2 nm², to match the calculated one, to ignore its neighbours and to trap each molecule that strikes it while it's empty. Desorption follows from that by detailed balance. “At once” marks a constant over kT/h, about 10¹³ s⁻¹, where this theory fails and no spread is given. A reaction's rate is how fast an unreacted site is converted for good, if that were its only reaction. A product can fall back until its by-product leaves, or until a further step uses it up, which is assumed to take a second. Only the time that a site spends unreacted is counted, so a rate can exceed that step's. An H atom that splits off an arriving molecule on a metal is assumed not to return. The rate includes the wait for a molecule, so it can't exceed the collisions, and methods that all reach that limit may still differ on the barrier. Tunnelling, other conformers and a weakly bound molecule's free gliding are left out, so the spread isn't the whole error. These are single steps on an ideal face, and not rates of growth."}, "known_errors": ["This method's transition states missed our check against measurements: r²SCAN+rVV10 put 18 of 19, mostly of small molecules on silicon and metals, lower against the gas than experiments do, and was off by 0.38 eV on average (76% of their mean size, or 3.7 decades in a rate at 250 °C), and rev-vdW-DF2 by 0.30 eV (59%). A second check judged r²SCAN+rVV10's mean errors by pass marks that we fixed beforehand. Its measurements are mostly of small molecules, and its desorptions mostly of weakly bound ones, near 200 K. The 55 free-energy barriers to desorption from metals were 22% off, mostly too high, which passes, but is no better than guessing one value for all (rev-vdW-DF2 was 30% off, mostly too low, and misses). Without Au and Ag r²SCAN+rVV10's error is 32%, which would miss. The 31 on bare oxides and graphite were 18% off, which passes (rev-vdW-DF2 was 29% off, and misses). The 20 prefactors of desorption were 1.5 decades off, mostly too high, which only just passes, but is no better than guessing one value for all. The 16 free-energy barriers to a first reaction on metals were 26% off, mostly too low, which misses (rev-vdW-DF2 was 26% off, mostly too low, and misses). The 14 free-energy barriers to a layer's decomposition on metals were 51% off, mostly too high, which misses, and is no better than guessing one value for all (rev-vdW-DF2 was 50% off, and misses). The worst was four times too high, in a perfect layer that left its fragments no free site, and 3 more layers gave no value. The 10 chances that a precursor reacts at a collision were 4.2 decades off, too high in 8, which misses, and is no better than guessing one value for all (rev-vdW-DF2 was 4.0 decades off, too high in 8, and misses). About half of those references are our estimates from the dose that saturates a face, whereas the calculation is for its best site. The 12 chances that H₂ or CH₄ reacts at a collision with a metal were 1.6 decades off, too high in 12, which passes (rev-vdW-DF2 was 1.0 decades off, too high in 10, and passes). The 43 full layers' densities were 27% off, which misses. On metals the outcome was right for 42 of 43 molecules that react on heating, and 18 of 27 that leave whole, which misses. Another 5 of its slowest cases hadn't ended. No rate was checked for a precursor of Mo, Ru or Hf, on a native oxide, or for any precursor on a layer.", "The layer is one packing in a small periodic cell, on an ideal slab, and a missing molecule repeats in every cell. A real layer has a range of gaps, and boundaries and dirt, and can spread aside to make room. A co-reactant can also change it, as by hydrolysing a silane's remaining ligands. So these numbers don't say whether a real film grows. No barrier in a layer has been checked against a measurement.", "Forty cases on layers were searched again, from another seed and with twice the effort. In r²SCAN+rVV10, 76 bound states moved by 0.06 eV on average (5% of the binding), and three were lower by 0.2 to 0.9 eV. 126 reactions' tops moved by 0.15 eV (13% of their mean distance from the gas's level): 12 were lower by 0.2 to 1.3 eV, and 14 higher by 0.2 to 1.0. So the fastest rate at 250 °C moved over a hundredfold on 17 of 75 faces. Both searches share their potentials and their rules for sites, and can miss the same path.", "Outside the rates, energies are electronic ones, extrapolated to no smearing, with no zero-point, thermal or entropy terms and no spin–orbit coupling. They hold for this slab and coverage, and the slab's size wasn't varied for this case.", "These are calculated steps on ideal slabs, and no forecast of whether or where a film grows, even where the methods agree. A rule that we built on such steps called 22 of 50 published cases of selective deposition rightly (44%), where always saying “no selectivity” gets 25."], "on_the_full_layer": {"the_layer_alone": {"room_above_the_roomiest_site_Å": 1.9, "work_function_eV": 3.88, "dipole_e_Å": 0.87}, "binding": {"value": {"quantity": "adsorption energy of the whole precursor, which is negative where it binds", "eV": {"r²SCAN+rVV10": -0.72, "optB88-vdW": -1.02, "rev-vdW-DF2": -0.64}, "agreement": "The slab's 3 methods with dispersion agree on the sign, and span 0.38 eV, or 53% of r²SCAN+rVV10's value."}, "held_by": "no bond or hydrogen bond, going by distances", "shortest_distances_Å": {"its H to an inhibitor's H": 2.22}, "height_of_its_Hf_above_the_undisturbed_layer's_highest_heavy_atom_Å": 4.6, "bader_charge_of_the_bound_molecule_e": 0.0}, "reactions": [{"sort": "scission of its Hf–OtBu bond", "equation": "Hf(OtBu)₄ → Hf(OtBu)₃* + OtBu*", "outcome": "Its products didn't keep their bonds as DFT relaxed them."}, {"sort": "scission of one of its C–H bonds", "equation": "Hf(OtBu)₄ → C₁₆H₃₅HfO₄* + H*, by C–H scission"}, {"sort": "an attack at the N that anchors the inhibitor, with a ligand going to the face's Cu", "equation": "[C₆H₆N]* + Hf(OtBu)₄ → OtBu* + [C₆H₆N]Hf(OtBu)₃"}], "rates": {"celsius": [150, 250, 350], "gas_pressure_Pa": 10, "log10_collisions_with_a_site_per_second": [4.1, 4.0, 4.0], "the_whole_molecule": {"vibrations": "estimated", "entropy_of_adsorption_J_per_mol_K_at_250_C_and_1_bar": -249, "desorption": {"log10_rate_constant_per_second": {"r²SCAN+rVV10": ["at once", "at once", "at once"], "rev-vdW-DF2": ["at once", "at once", "at once"], "optB88-vdW": [10.0, 12.1, "at once"]}}, "log10_share_of_sites_taken_if_it_did_not_react": {"r²SCAN+rVV10": [-9.5, -10.9, -11.9], "rev-vdW-DF2": [-10.5, -11.7, -12.6], "optB88-vdW": [-6.0, -8.1, -9.5], "spread": [4.5, 3.6, 3.1]}}, "reactions": [{"equation": "Hf(OtBu)₄ → C₁₆H₃₅HfO₄* + H*, by C–H scission"}, {"equation": "[C₆H₆N]* + Hf(OtBu)₄ → OtBu* + [C₆H₆N]Hf(OtBu)₃, where the inhibitor's group is in square brackets", "vibrations": "estimated", "over_its_transition_state_from_the_bound_molecule": {"log10_prefactor_per_second_at_250_C": 12.5, "arrhenius_activation_energy_eV_at_250_C": {"r²SCAN+rVV10": 2.62, "rev-vdW-DF2": 2.09, "optB88-vdW": 1.81}, "log10_rate_constant_per_second": {"r²SCAN+rVV10": [-18.7, -12.7, -8.7], "rev-vdW-DF2": [-12.3, -7.6, -4.4], "optB88-vdW": [-9.0, -4.9, -2.1], "spread": [9.7, 7.8, 6.6]}}, "log10_reverse_rate_constant_per_second": {"r²SCAN+rVV10": [7.4, 8.4, 9.1], "rev-vdW-DF2": [5.9, 7.1, 8.0], "optB88-vdW": [5.5, 6.9, 7.8], "spread": [1.9, 1.5, 1.3]}, "log10_chance_that_a_colliding_molecule_reacts_before_it_leaves": {"r²SCAN+rVV10": [-32.2, -27.7, -24.6], "rev-vdW-DF2": [-26.9, -23.4, -20.9], "optB88-vdW": [-24.4, -20.6, -17.7], "spread": [7.8, 7.1, 6.9]}, "log10_rate_per_site_per_second_if_it_were_the_only_reaction": {"r²SCAN+rVV10": [-28.2, -23.7, -20.6], "rev-vdW-DF2": [-22.8, -19.3, -16.9], "optB88-vdW": [-20.3, -16.5, -13.7], "spread": [7.9, 7.2, 6.9]}}]}}, "on_the_layer_with_one_molecule_missing": {"the_layer_alone": {"room_above_the_roomiest_site_Å": 2.7, "work_function_eV": 3.91, "dipole_e_Å": 0.85}, "binding": {"value": {"quantity": "adsorption energy of the whole precursor, which is negative where it binds", "eV": {"r²SCAN+rVV10": -0.84, "optB88-vdW": -1.17, "rev-vdW-DF2": -0.73}, "agreement": "The slab's 3 methods with dispersion agree on the sign, and span 0.44 eV, or 52% of r²SCAN+rVV10's value."}, "held_by": "no bond or hydrogen bond, going by distances", "shortest_distances_Å": {"its O to an inhibitor's H": 2.51}, "height_of_its_Hf_above_the_undisturbed_layer's_highest_heavy_atom_Å": 3.9, "bader_charge_of_the_bound_molecule_e": 0.0}, "reactions": [{"sort": "scission of its Hf–OtBu bond", "equation": "Hf(OtBu)₄ → Hf(OtBu)₃* + OtBu*"}, {"sort": "scission of one of its C–H bonds", "equation": "Hf(OtBu)₄ → C₁₆H₃₅HfO₄* + H*, by C–H scission", "outcome": "DFT converged a saddle, which in the learned potential leads from the whole precursor to the products. On the way in between the inhibitors, the potential found no hump that lay above both its own top of the reaction and a level 1.1 eV under the gas.", "values": [{"quantity": "energy of the saddle, from the layer and the gas apart", "eV": {"r²SCAN+rVV10": 2.19, "optB88-vdW": 2.16, "rev-vdW-DF2": 2.65}, "agreement": "The slab's 3 methods with dispersion agree on the sign, and span 0.49 eV, or 22% of r²SCAN+rVV10's value."}, {"quantity": "barrier, from the bound precursor to the saddle", "eV": {"r²SCAN+rVV10": 3.03, "optB88-vdW": 3.33, "rev-vdW-DF2": 3.38}, "agreement": "The slab's 3 methods with dispersion span 0.35 eV, or 12% of r²SCAN+rVV10's value."}, {"quantity": "that top less the same reaction's on the clean face, each from its own reactants apart, in its own cell and at its own best site, which needn't be the same one", "eV": {"r²SCAN+rVV10": 2.54, "optB88-vdW": 2.01, "rev-vdW-DF2": 2.19}, "agreement": "The slab's 3 methods with dispersion agree on the sign, and span 0.53 eV, or 21% of r²SCAN+rVV10's value."}, {"quantity": "reaction energy with all the products on the surface, from the layer and the gas apart", "eV": {"r²SCAN+rVV10": 1.71, "optB88-vdW": 1.73, "rev-vdW-DF2": 2.25}, "agreement": "The slab's 3 methods with dispersion agree on the sign, and span 0.54 eV, or 32% of r²SCAN+rVV10's value."}], "states": [{"state": "the reaction's top", "energy_eV": 2.19, "lengths_Å": {"C201–H206": 1.88, "H206–Cu103": 1.81, "C201–Cu83": 2.18}, "height_of_its_Hf_above_the_undisturbed_layer's_highest_heavy_atom_Å": 1.3, "bonded_neighbours_Å": {"Cu83": "H206 1.57, C201 2.18, 9 Cu at 2.48 to 2.76", "Cu103": "H206 1.81, 9 Cu at 2.48 to 2.56", "C201": "H208 1.08, H207 1.09, C202 1.52, Cu83 2.18", "H206": "Cu83 1.57, Cu103 1.81"}, "bader_charges_e": {"Cu83": 0.18, "Cu103": 0.04, "C201": -0.17, "H206": -0.13}, "work_function_eV": 3.66, "dipole_e_Å": 1.05}, {"state": "the products on the surface", "energy_eV": 1.71, "lengths_Å": {"C201–H206": 3.66, "H206–Cu103": 1.74, "C201–Cu83": 2.04}, "height_of_its_Hf_above_the_undisturbed_layer's_highest_heavy_atom_Å": 1.2, "bonded_neighbours_Å": {"Cu83": "C201 2.04, 9 Cu at 2.48 to 2.79", "Cu103": "H206 1.74, 9 Cu at 2.48 to 2.56", "C201": "H208 1.09, H207 1.09, C202 1.53, Cu83 2.04", "H206": "Cu98 1.69, Cu102 1.72, Cu103 1.74"}, "bader_charges_e": {"Cu83": 0.15, "Cu103": 0.1, "C201": -0.21, "H206": -0.31}, "work_function_eV": 3.77, "dipole_e_Å": 0.96}]}, {"sort": "an attack at the N that anchors the inhibitor, with a ligand going to the face's Cu", "equation": "[C₆H₆N]* + Hf(OtBu)₄ → OtBu* + [C₆H₆N]Hf(OtBu)₃"}], "rates": {"celsius": [150, 250, 350], "gas_pressure_Pa": 10, "log10_collisions_with_a_site_per_second": [4.1, 4.0, 4.0], "the_whole_molecule": {"vibrations": "estimated", "entropy_of_adsorption_J_per_mol_K_at_250_C_and_1_bar": -249, "desorption": {"log10_rate_constant_per_second": {"r²SCAN+rVV10": [12.2, "at once", "at once"], "rev-vdW-DF2": ["at once", "at once", "at once"], "optB88-vdW": [8.2, 10.6, 12.3]}}, "log10_share_of_sites_taken_if_it_did_not_react": {"r²SCAN+rVV10": [-8.1, -9.8, -11.0], "rev-vdW-DF2": [-9.4, -10.9, -11.9], "optB88-vdW": [-4.1, -6.6, -8.3], "spread": [5.3, 4.3, 3.6]}}, "reactions": [{"equation": "Hf(OtBu)₄ → Hf(OtBu)₃* + OtBu*"}, {"equation": "Hf(OtBu)₄ → C₁₆H₃₅HfO₄* + H*, by C–H scission", "note": "By r²SCAN+rVV10 at 150 °C its H could return within a second, so its rate holds only if that H is carried off.", "vibrations": "estimated", "over_its_transition_state_from_the_bound_molecule": {"log10_prefactor_per_second_at_250_C": 9.9, "arrhenius_activation_energy_eV_at_250_C": {"r²SCAN+rVV10": 2.87, "rev-vdW-DF2": 3.22, "optB88-vdW": 3.17}, "log10_rate_constant_per_second": {"r²SCAN+rVV10": [-24.2, -17.7, -13.3], "rev-vdW-DF2": [-28.4, -21.1, -16.1], "optB88-vdW": [-27.8, -20.6, -15.7], "spread": [4.2, 3.4, 2.8]}}, "log10_reverse_rate_constant_per_second": {"r²SCAN+rVV10": [7.4, 8.5, 9.2], "rev-vdW-DF2": [8.4, 9.3, 9.8], "optB88-vdW": [8.1, 9.0, 9.6], "spread": [1.0, 0.8, 0.6]}, "log10_chance_that_a_colliding_molecule_reacts_before_it_leaves": {"r²SCAN+rVV10": [-36.4, -31.6, -28.2], "rev-vdW-DF2": [-41.9, -36.0, -32.0], "optB88-vdW": [-36.0, -31.3, -28.0], "spread": [5.9, 4.7, 4.0]}, "log10_rate_per_site_per_second_if_it_were_the_only_reaction": {"r²SCAN+rVV10": [-32.3, -27.5, -24.2], "rev-vdW-DF2": [-37.8, -32.0, -28.0], "optB88-vdW": [-32.0, -27.2, -24.0], "spread": [5.8, 4.8, 4.0]}}, {"equation": "[C₆H₆N]* + Hf(OtBu)₄ → OtBu* + [C₆H₆N]Hf(OtBu)₃, where the inhibitor's group is in square brackets", "vibrations": "estimated", "over_its_transition_state_from_the_bound_molecule": {"log10_prefactor_per_second_at_250_C": 12.1, "arrhenius_activation_energy_eV_at_250_C": {"r²SCAN+rVV10": 3.05, "rev-vdW-DF2": 2.66, "optB88-vdW": 2.45}, "log10_rate_constant_per_second": {"r²SCAN+rVV10": [-24.3, -17.3, -12.6], "rev-vdW-DF2": [-19.6, -13.5, -9.4], "optB88-vdW": [-17.1, -11.5, -7.7], "spread": [7.2, 5.8, 4.9]}}, "log10_reverse_rate_constant_per_second": {"r²SCAN+rVV10": [-1.5, 1.0, 2.8], "rev-vdW-DF2": [-2.7, 0.1, 2.0], "optB88-vdW": [-2.8, 0.0, 1.9], "spread": [1.3, 1.0, 0.9]}, "log10_chance_that_a_colliding_molecule_reacts_before_it_leaves": {"r²SCAN+rVV10": [-36.5, -31.2, -27.6], "rev-vdW-DF2": [-33.1, -28.4, -25.3], "optB88-vdW": [-25.3, -22.2, -20.0], "spread": [11.2, 9.0, 7.6]}, "log10_rate_per_site_per_second_if_it_were_the_only_reaction": {"r²SCAN+rVV10": [-32.4, -27.2, -23.6], "rev-vdW-DF2": [-29.0, -24.4, -21.3], "optB88-vdW": [-21.2, -18.1, -16.0], "spread": [11.2, 9.1, 7.6]}}]}, "notes_on_the_results": {"doubts": ["The precursor reacts much more slowly here than on the full layer. That layer's easiest path was tried here too, less the missing molecule, and did worse than there. A real gap has full layer around it, so this doesn't show that it blocks better."]}}, "run_times": ["annealing of the layer with the learned potential PET-MAD and D3(BJ), 2 runs (199 to 212 atoms): 478 to 1,169 s each on 16 vCPUs (AMD EPYC, Intel Xeon).", "search for the precursor's poses on the layer with the learned potential PET-MAD and D3(BJ), 2 runs (256 to 269 atoms): 1,959 to 2,602 s each on 16 vCPUs (AMD EPYC, Intel Xeon).", "search for the precursor's reaction in the layer with the learned potential PET-MAD and D3(BJ), 8 runs (256 to 269 atoms): 5,695 to 12,975 s each on 16 vCPUs (AMD EPYC, Intel Xeon).", "r²SCAN+rVV10 relaxation of a molecule in the DFT code, with the learned potential PET-MAD choosing the steps, 3 runs (56 to 57 atoms): 172 to 328 s each on 16 vCPUs (AMD EPYC).", "r²SCAN+rVV10 single point of a molecule in the DFT code, with a search for lower electronic states, 3 runs (56 to 57 atoms): 72 to 337 s each on 16 vCPUs (AMD EPYC, Intel Xeon).", "r²SCAN+rVV10 relaxation, with the learned potential PET-MAD choosing the steps, 4 runs (269 atoms): 212 to 873 s each on 32 vCPUs (AMD EPYC, Intel Xeon).", "anneals by molecular dynamics, and relaxations with a learned potential, and not DFT, 7 runs (256 to 269 atoms): 75 to 307 s each on one shared H100.", "r²SCAN+rVV10 single point, with a search for lower electronic states, 12 runs (256 to 269 atoms): 1,032 to 7,824 s each on 32 vCPUs (AMD EPYC, Intel Xeon).", "r²SCAN+rVV10 relaxation, with the learned potential PET-MAD choosing the steps, 14 runs (199 to 256 atoms): 140 to 2,192 s each on 16 vCPUs (AMD EPYC, Intel Xeon).", "r²SCAN+rVV10 single point, with a search for lower electronic states, 7 runs (199 to 213 atoms): 1,528 to 4,036 s each on 16 vCPUs (AMD EPYC, Intel Xeon).", "r²SCAN+rVV10 held relaxation, with the learned potential PET-MAD choosing the steps (269 atoms): 664 s on 32 vCPUs (AMD EPYC).", "r²SCAN+rVV10 search for a saddle in the DFT code, with the learned potential PET-MAD choosing the steps (269 atoms): 346 s on 32 vCPUs (AMD EPYC).", "rev-vdW-DF2 single point, with a search for lower electronic states, 5 runs (199 to 213 atoms): 1,217 to 4,883 s each on 16 vCPUs (AMD EPYC, Intel Xeon).", "optB88-vdW single point, with a search for lower electronic states, 6 runs (199 to 213 atoms): 1,484 to 3,267 s each on 16 vCPUs (Intel Xeon).", "rev-vdW-DF2 single point of a molecule in the DFT code, with a search for lower electronic states, 3 runs (56 to 57 atoms): 38 to 118 s each on 16 vCPUs (AMD EPYC, Intel Xeon).", "optB88-vdW single point of a molecule in the DFT code, with a search for lower electronic states, 3 runs (56 to 57 atoms): 37 to 163 s each on 16 vCPUs (AMD EPYC, Intel Xeon).", "rev-vdW-DF2 single point, with a search for lower electronic states, 12 runs (200 to 269 atoms): 412 to 1,901 s each on 32 vCPUs (AMD EPYC, Intel Xeon).", "optB88-vdW single point, with a search for lower electronic states, 11 runs (256 to 269 atoms): 605 to 2,498 s each on 32 vCPUs (AMD EPYC, Intel Xeon).", "a run of the DFT code that needed more memory, 23 runs (200 to 256 atoms): 443 to 2,884 s each on 16 vCPUs (AMD EPYC, Intel Xeon).", "r²SCAN+rVV10 held relaxation, with the learned potential PET-MAD choosing the steps (256 atoms): 1,791 s on 16 vCPUs (Intel Xeon).", "r²SCAN+rVV10 search for a saddle in the DFT code, with the learned potential PET-MAD choosing the steps, 6 runs (256 atoms): 570 to 3,057 s each on 16 vCPUs (AMD EPYC, Intel Xeon)."]}